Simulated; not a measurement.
{"formula": "Cr2As", "space_group": "P-62m", "property": "magnetocrystalline anisotropy and orbital moments", "method": {"name": "r²SCAN with spin–orbit coupling, in the projected form, by second variation, summed by tetrahedra, without the spins' canting", "program": "dft", "known_error": "On 20 ferromagnetic metals in our tests, given their measured structures and orders, it had the measured easy direction for 16 and the anisotropy constant within a factor of two for 10, but another order can reverse its sign. r²SCAN has no unique form for spins that can tilt. On 60 random magnets with small cells, in the DFT code but with smearing, older PAW data and coarser k-meshes, the spin–orbit part in its multicollinear form, which we trust less, differed from the projected form's by a median of 21%, and had the other sign for 6."}, "notes": ["These values belong to the calculated collinear order, which may well not be the real one, and another order would have others.", "In the calculated order, spins are parallel out to 2.82 Å, and opposed in all of the Cr1–Cr2 pairs at 2.95 Å and in none of the Cr1–Cr1 pairs at 3.44 Å. An element's sites are numbered as they come in the structure. The real crystal's pattern can be another.", "The anisotropy field is 2K/M, the magnetic hardness is √(K/μ₀M²), and the bound on the energy product is for a coercivity as large as that field.", "The anisotropy is for 0 K, and includes the dipolar energy. We haven't tested the orbital moments against measurements.", "The remaining notes are on the crystal's structure and ground state.", "A real form can lie above another if it is made at high pressure or temperature. DFT can also misrank two forms, as r²SCAN puts rutile above anatase, and hcp Co above bcc.", "r²SCAN puts the magnetic metals Cr, Fe and Co too low in energy beside many of their compounds, so one that has been made can seem unstable, most of all where that element is among its competing phases.", "r²SCAN can give a metal moments that are too large, or that the real one lacks, and can choose the wrong order.", "r²SCAN's large moments on Cr made several metals' volumes over 5% too large in our tests."], "caution": "The crystal's structure or ground state is in some doubt; see the notes after the results.", "structure": {"cell": {"a": 6.504, "c": 3.744}, "sites": [["Cr", "3f", 0.4007, 0, 0], ["Cr", "3g", 0.7495, 0, 0.5], ["As", "1a", 0, 0, 0], ["As", "2d", "1/3", "2/3", 0.5]], "relaxed_in": "r²SCAN", "starting_structure": "a calculated one from the Materials Project"}, "values": {"anisotropy_constant_MJ_per_m3": 0.53, "anisotropy_energy_meV_per_magnetic_atom": 0.076, "easy_axis": "c", "direction_is_clear_of_the_k_point_error": true, "anisotropy_field_T": 6.3, "magnetic_hardness_parameter": 3.85, "bound_on_the_energy_product_kJ_per_m3": 9, "spin_magnetisation_T": 0.21, "orbital_moments_μB": {"spins along c": {"Cr1": -0.01, "Cr2": -0.006}, "spins along a": {"Cr1": -0.01, "Cr2": -0.005}}}, "ground_state": {"method": "r²SCAN", "program": "dft", "energy_above_hull_meV_per_atom": 89, "magnetic_order": "ferrimagnetic"}, "notes_on_the_results": {"notes": ["Spin–orbit coupling is added to the collinear state by second variation. In r²SCAN the spin moments within atomic spheres are Cr1 3.47, Cr2 −2.65, As1 0.07, As2 −0.03 μB.", "The easy axis is c. Spins at right angles to it, along a, cost 0.076 meV per magnetic atom more, so K = 0.53 MJ/m³, to within about 0.01 from the k-points and how they are summed.", "In meV per magnetic atom, the energy along a less that along c is made of +0.099 from spin–orbit coupling in second variation with smearing, +0.001 from removing the smearing and −0.023 from the dipolar fields between the atoms (without a sample's shape). Half the change in each element's spin–orbit energy is Cr +0.085, As +0.013. That splits what two elements cause together equally between them, and would add up to the first part if second order were exact.", "Orbital moments are means over a site's atoms, projected on orthogonalised (Löwdin) atomic orbitals, in second variation, and positive where parallel to the atom's spin.", "The dipolar part is summed over the spin density of the run without spin–orbit coupling. It leaves out each atom's field on itself, taking an atom to be all the points that lie nearest to it.", "In its projected form, r²SCAN sees the spin density only along the direction that is being tested, so a tilt of the spins away from that direction has no exchange field. Symmetry lets the spins cant when they lie along some of these directions. The projected form leaves out the energy of that canting, which can exceed the whole anisotropy, and reverse its sign.", "The finest k-mesh has 2,880 points. The directions' energies are summed on it by tetrahedra, which have no smearing but converge more slowly with the k-mesh. The density, the spin and orbital moments and the elements' shares have a Gaussian smearing of 0.1 eV. The PAW data and the cutoff, of 528 eV, are the defaults of the DFT code.", "The remaining notes are on the crystal's structure and ground state.", "Another structure of this formula, a measured one (COD 9008330) in space group P4/nmm, lies 16 meV per atom below the crystal."]}, "run_times": {"this_property": ["r²SCAN single point (9 atoms, 360 k-points, spin-polarised): 25 s on 4 vCPUs (Intel Xeon).", "NumPy and SciPy, dipolar sum over the spin density: 5 s on 4 vCPUs (Intel Xeon).", "r²SCAN single point with force-theorem magnetic anisotropy, continued from the converged state (9 atoms, 360 k-points, 2,880-point k-mesh for the non-self-consistent bands, spin-polarised): 3.2 min on 4 vCPUs (Intel Xeon).", "Together these used 15 vCPU-minutes."]}}